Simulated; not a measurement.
{"formula": "Cs3TlF6", "space_group": "I4/mmm", "property": "Bader charges", "method": {"name": "r²SCAN, with Bader's analysis of the density", "program": "our DFT code", "known_error": "In our tests on over 100 crystals, our DFT code's and VASP's mean charges of an element differed by 0.01 e in the median, and by about 0.3 e at most, in perchlorates, where our DFT code's match a calculation with all the electrons."}, "notes": ["Sites are numbered by element in the order of the structure's list, and are given only where an element's atoms differ by 0.05 e or more.", "A Bader charge is not an oxidation state: in a salt it's usually smaller, and in an alloy it also counts how the atoms share the space.", "Our own script averages the atoms' charges, and gives any maximum of the density on a bond between two like atoms of a non-metal or metalloid to those atoms.", "The values leave out spin–orbit coupling.", "The remaining notes are on the crystal's structure and ground state.", "A real form can lie above another if it is made at high pressure or temperature. DFT can also misrank two forms, as r²SCAN puts rutile above anatase, and hcp Co above bcc.", "The gap of a halide in r²SCAN is typically 25 to 35% too narrow, by our tests."], "structure": {"cell": {"a": 6.884, "c": 10.311}, "sites": [["Cs", "2a", 0, 0, 0], ["Cs", "4d", 0, 0.5, 0.25], ["Tl", "2b", 0, 0, 0.5], ["F", "4e", 0, 0, 0.2795], ["F", "8j", 0.1905, 0.5, 0]], "relaxed_in": "r²SCAN", "starting_structure": "a calculated one from the Materials Project"}, "values": {"mean_charges_e": {"Cs": 0.92, "Tl": 1.9, "F": -0.78}, "charges_of_unlike_sites_e": {"F1": -0.81, "F2": -0.76}, "mean_basin_volumes_Å3": {"Cs": 38.8, "Tl": 15.3, "F": 18.0}}, "ground_state": {"method": "r²SCAN", "program": "our DFT code", "energy_above_hull_meV_per_atom": 66, "magnetic_order": "none"}, "notes_on_the_results": {"notes": ["The remaining notes are on the crystal's structure and ground state.", "The crystal lies 66 meV per atom above another structure of this formula, one from OQMD in space group P2_1/c."]}, "run_times": {"this_property": ["Our DFT code, r²SCAN single point with Bader charges (10 atoms, 200 k-points): 19 s on 4 vCPUs (AMD EPYC)."]}}